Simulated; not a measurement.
{"formula": "Ag2Mo2O7", "space_group": "P-1", "property": "relaxed structure and ground state", "method": {"name": "B3LYP", "program": "dft", "in_general": "The crystal is relaxed with density functional theory in a plane-wave PAW code, using B3LYP, a hybrid functional that was fitted to molecules, with a fifth of exact exchange, with spin. DFT starts from a learned potential's guess (PET-MAD or PET-OMat) where that lies near the starting structure, and from the starting structure too where the guess goes far. A few collinear magnetic orders are tried wherever a moment survives, and the relaxation keeps the starting symmetry unless such an order lowers it. All this is at 0 K, for perfectly ordered crystals, without zero-point energy, spin–orbit coupling, a Hubbard U or long-range dispersion forces. Here r²SCAN relaxes each crystal first and searches its magnetic orders. B3LYP then relaxes it again on a coarser k-mesh, and its energy is corrected to the usual mesh by the change that r²SCAN shows between the two. In HSE06, where we tested it, that leaves an error of about 2 meV per atom in an insulator, and up to 20 in a metal. Where both functionals give a crystal no moments and a gap of over 0.15 eV, and r²SCAN shows that the coarser mesh displaces its structure, that is corrected in the same way."}, "structure": {"cell": {"a": 6.104, "b": 8.139, "c": 7.761, "alpha": 115.52, "beta": 91.1, "gamma": 100.96}, "sites": [["Ag", "2i", 0.3335, 0.2475, 0.2332], ["Ag", "2i", 0.1435, 0.7518, 0.5312], ["Mo", "2i", 0.165, 0.6895, -0.0038], ["Mo", "2i", 0.3756, 0.3018, 0.7592], ["O", "2i", 0.1058, 0.3791, 0.9075], ["O", "2i", 0.056, 0.6577, 0.7727], ["O", "2i", 0.2812, 0.0743, 0.7192], ["O", "2i", 0.276, 0.31, 0.5519], ["O", "2i", 0.3278, 0.6803, 0.2617], ["O", "2i", 0.2358, 0.9271, 0.1243], ["O", "2i", 0.5507, 0.3809, 0.0697]], "relaxed_in": "B3LYP", "starting_structure": "a measured one from the Crystallography Open Database", "before_relaxation": {"space_group": "P-1", "cell": {"a": 6.095, "b": 7.501, "c": 7.681, "alpha": 110.4, "beta": 93.3, "gamma": 113.5}, "sites": [["Ag", "2i", 0.2155, 0.2216, 0.2331], ["Ag", "2i", 0.2273, 0.7375, 0.5378], ["Mo", "2i", 0.2421, 0.7284, 0.0444], ["Mo", "2i", 0.3292, 0.3298, 0.7517], ["O", "2i", 0.0767, 0.3845, 0.8954], ["O", "2i", 0.1474, 0.7607, 0.8422], ["O", "2i", 0.1593, 0.0566, 0.6684], ["O", "2i", 0.2477, 0.4015, 0.5714], ["O", "2i", 0.3591, 0.6328, 0.2653], ["O", "2i", 0.3736, 0.9849, 0.2223], ["O", "2i", 0.4912, 0.3297, 0.03]]}}, "values": {"volume_Å3_per_atom": 15.42, "density_g_per_cm3": 5.09, "formation_energy_eV_per_atom": -1.622, "band_gap_eV": 3.79, "least_direct_gap_eV": 3.79, "magnetic_order": "none"}, "measured": ["The calculation began from the structure of COD 4027813 (Journal of the Chemical Society. Dalton Transactions, Inorganic Chemistry, page 1316, 1976)."], "notes_on_the_results": {"notes": ["Relaxed Ag₂Mo₂O₇: space group P-1, 22 atoms in the primitive cell, 15.42 Å³ per atom, 5.09 g/cm³", "Neighbours: Ag1 has 4 O (3 at 2.29 to 2.35 and 1 at 2.64 Å) [AgO₄, with angles of 84 to 139°]. Ag2 has 4 O (1 at 2.30, 2 at 2.35 and 1 at 2.53 Å) [AgO₄, with angles of 86 to 142°]. Mo1 has 6 O (4 at 1.71 to 1.94 and 2 at 2.27 to 2.31 Å) [MoO₆ octahedron, uneven bonds, angles 73 to 104°]. Mo2 has 6 O (3 at 1.72 to 1.80 and 3 at 2.07 to 2.38 Å) [MoO₆ octahedron, uneven bonds, angles 71 to 105°]. O1 has 3 Mo (1 at 1.91, 1 at 2.07 and 1 at 2.27 Å). O2 has 1 Mo at 1.74 Å and 2 Ag at 2.35 and 2.64 Å. O3 and O6 have 1 Mo at 1.71 to 1.72 Å and 1 Ag at 2.32 to 2.35 Å (Mo–O–Ag 156 to 168°). O4 has 1 Mo at 1.74 Å and 2 Ag at 2.35 and 2.53 Å. O5 has 2 Mo at 1.80 and 2.31 Å and 1 Ag at 2.30 Å. O7 has 3 Mo (1 at 1.94, 1 at 2.28 and 1 at 2.38 Å) and 1 Ag at 2.29 Å. The shortest Mo–Mo distance is 3.33 Å, Ag–Ag 3.47 Å and Ag–Mo 3.63 Å.", "DFT ends in this structure both from the starting structure and from a learned potential's guess. Those two relaxations were in r²SCAN, from whose result B3LYP went on.", "Formation energy: −1.622 eV per atom, from fcc Ag (space group Fm-3m), bcc Mo (space group Im-3m) and O₂ molecules.", "Magnetism: no moments.", "r²SCAN had relaxed the crystal to 13.29 Å³ per atom.", "Band gap (B3LYP): 3.79 eV, direct, at the zone-boundary point k = (0.5, 0, −0.5). The conduction bands are as low at a point near k = (0.41, −0.22, 0.5), to within 0.01 eV. On this structure r²SCAN's gap is 2.38 eV, and direct. Here k is in the reciprocal axes of the conventional cell."]}, "run_times": {"this_calculation": ["The learned potential PET-MAD, first guess at the structure, which DFT may not use (22 atoms): 15 s on 4 vCPUs (AMD EPYC).", "r²SCAN single point, 4 runs (22 atoms): from 7 s (18 k-points) to 27 s (150 k-points) on 4 vCPUs (AMD EPYC), summing to 70 s.", "r²SCAN single point (22 atoms, 120 k-points): 12 s on 16 vCPUs (AMD EPYC).", "r²SCAN relaxation, 2 runs (22 atoms): 8 s (24 k-points, 8 steps) and 38 s (36 k-points, 10 steps) on 16 vCPUs.", "B3LYP relaxation, 2 runs (22 atoms): 29 s (18 k-points, 2 steps) and 3.5 min (3×3×3 k-mesh, 13 steps) on 16 vCPUs.", "r²SCAN single point with band energies, 3 runs (22 atoms, 36 k-points): from 6 s (bands at 15 k-points) to 19 s (bands at 146 k-points) on 16 vCPUs (AMD EPYC), summing to 36 s.", "B3LYP single point with band energies (22 atoms, 36 k-points, bands at 2 k-points): 36 s on 16 vCPUs (AMD EPYC).", "Together these used 1.7 vCPU-hours."]}}